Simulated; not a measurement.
{"formula": "Mg6Ir2Pd", "space_group": "P-3m1", "property": "vacancy", "of": {"defect": "Ir vacancy", "ends_as": "Pd on Ir's site beside a vacancy of Pd", "charge": 0}, "method": {"name": "r²SCAN supercell, relaxed in a fixed cell", "program": "dft", "known_error": "In 25 pure metals the vacancy's energy was 0.3 eV from the measured one on average and up to 1.1 eV off; no alloy or metallic compound was checked, and of magnetic compounds only two oxides, whose O vacancies were 0.3 and 0.9 eV too high."}, "notes": ["It is in a supercell of 63 atoms that repeats every 9.6 Å.", "In the compound the chemical potential of Ir is at most its element's, and wherever it is lower, the vacancy costs less by as much.", "The values leave out spin–orbit coupling."], "values": {"formation_energy_with_its_atom_put_in_its_element_eV": 0.69, "the_same_with_no_atom_moved_eV": 2.22, "element_as": "fcc Ir (space group Fm-3m)", "change_of_net_moment_muB": 0.0}, "structure": {"cell": {"a": 4.518, "c": 8.427}, "sites": [["Mg", "2c", 0, 0, 0.3], ["Mg", "2d", "1/3", "2/3", 0.0928], ["Mg", "2d", "1/3", "2/3", 0.4328], ["Ir", "2d", "1/3", "2/3", 0.7561], ["Pd", "1a", 0, 0, 0]], "relaxed_in": "r²SCAN", "starting_structure": "a calculated one from the Alexandria database"}, "ground_state": {"method": "r²SCAN", "program": "dft", "energy_above_hull_meV_per_atom": 24, "magnetic_order": "none"}, "notes_on_the_results": {"notes": ["Relaxing moves the nearest atoms: 11 Mg by between 0.11 Å inwards and 0.15 Å outwards. That counts only the distance from the site, and the whole move is up to 0.67 Å. One Pd atom moves into the empty site and leaves its own, so the defect is an antisite beside a vacancy of Pd. The distances that shorten by 0.4 Å or more, to under 3.6 Å, are 2 Mg–Pd from 5.18 to 2.67 Å, 1 Mg–Pd from 5.44 to 2.86 Å, 1 Mg–Pd from 5.27 to 2.91 Å, 2 Mg–Pd from 4.48 to 2.98 Å, 1 Mg–Pd from 6.37 to 3.06 Å and 2 Pd–Pd from 4.52 to 3.31 Å.", "One Mg lies 6.4 Å away, about as far as the supercell reaches, yet its bond to one Mg, which is 4.5 Å from the defect, goes from 2.84 to 2.96 Å. So the distortion may be that of the defect and its copies together, and a lone one's may differ. Those distances are from the nearer of the moved atom's old and new sites. A learned potential (PET-OMat) gave DFT its first guess, and found no other low minimum by pushing the atoms around this vacancy. The potential also relaxed nearby atoms of other elements into the empty site. Only its lowest result was a further starting structure for DFT, with one Pd moved in from 3.3 Å away. That led to the lowest form. A form with the site still empty could persist behind a barrier, which wasn't calculated. Such a search can miss a still lower form. Also relaxed: the same site from its first guess, 1.21 eV higher (its largest move is Mg's 0.19 Å)."]}, "run_times": {"this_property": ["The learned potential PET-OMat, relaxations of a supercell with a vacancy (62 atoms, 1 defect position): 30 s on 16 vCPUs (AMD EPYC).", "r²SCAN relaxation in a fixed cell (62 atoms, 3×3×3 k-mesh, 4 steps): 68 s on 16 vCPUs (AMD EPYC).", "r²SCAN single point, 5 runs: from 57 s (9 atoms, 1,050 k-points) to 4.1 min (62 atoms, 150 k-points) on 16 vCPUs, summing to 10 min.", "r²SCAN single point (9 atoms, 189 k-points): 42 s on 4 vCPUs (Intel Xeon).", "r²SCAN relaxation in a fixed cell, 2 runs (3×3×3 k-mesh): 3.8 min (62 atoms, 4 steps) and 4.1 min (63 atoms, 6 steps) on 16 vCPUs (Intel Xeon).", "r²SCAN single point, 3 runs (62 atoms): from 3.6 min (3×3×3 k-mesh, spin-polarised) to 14 min (150 k-points) on 16 vCPUs (Intel Xeon), summing to 26 min.", "Together these used 12 vCPU-hours.", "Its runs, timed or not, include those on the perfect crystal, but not any shared ones behind its element's energy.", "Besides those, the learned potential PET-OMat, relaxations with an atom of another element moved into the empty site: 10 min on 16 vCPUs (AMD EPYC), for 64 vacancies at once."]}}